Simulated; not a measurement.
{"formula": "ZrF4", "space_group": "C2/c", "property": "elastic stiffness", "method": {"name": "r²SCAN, from the stresses under strains of about 1% with the atoms relaxed, at 0 K", "program": "dft", "known_error": "In our tests of r²SCAN on semiconductors and insulators without moments, the bulk modulus was typically 6% from the measured one (167 crystals), and the shear modulus 4%, mostly too high (57)."}, "notes": ["The constants are the independent ones, in Voigt's notation, with x along a and y in the plane of a and b.", "The first three moduli are a polycrystal's, as Hill's means of Reuss's and Voigt's bounds, and they give the sound speeds and the Debye temperature. The hydrostatic bulk modulus is a single crystal's, in the limit of zero pressure. The minimum conductivity is Cahill's estimate of what vibrations alone would carry in the same solid fully disordered, at high temperature, and isn't the crystal's.", "An elastically stable crystal can still have unstable vibrations.", "The remaining notes are on the crystal's structure and ground state.", "A real form can lie above another if it is made at high pressure or temperature. DFT can also misrank two forms, as r²SCAN puts rutile above anatase, and hcp Co above bcc.", "The gap of a halide in r²SCAN is typically 25 to 35% too narrow, by our tests."], "structure": {"cell": {"a": 11.826, "b": 9.976, "c": 7.729, "beta": 126.15}, "sites": [["Zr", "4e", 0, 0.214, 0.25], ["Zr", "8f", 0.2053, 0.4287, 0.8328], ["F", "4c", 0.25, 0.25, 0], ["F", "4e", 0, 0.6068, 0.25], ["F", "8f", 0.1095, 0.2925, 0.5754], ["F", "8f", 0.1172, 0.0541, 0.4556], ["F", "8f", 0.1183, 0.3794, 0.2827], ["F", "8f", 0.1232, 0.1534, 0.1502], ["F", "8f", 0.2121, 0.4707, 0.1063]], "relaxed_in": "r²SCAN", "starting_structure": "a calculated one from the Materials Project"}, "values": {"bulk_modulus_GPa": 141, "shear_modulus_GPa": 81.5, "young_modulus_GPa": 205, "poisson_ratio": 0.26, "elastically_stable": true, "elastic_constants_GPa": {"C11": 279, "C12": 99.0, "C13": 74.1, "C22": 249, "C23": 110, "C33": 209, "C44": 100, "C55": 81.7, "C66": 85.3, "C15": -30.4, "C25": -7.4, "C35": -24.4, "C46": -2.8}, "density_g_per_cm3": 4.53, "hydrostatic_bulk_modulus_GPa": 137, "bulk_modulus_bounds_GPa": [137, 145], "shear_modulus_bounds_GPa": [79.1, 83.8], "universal_anisotropy_index": 0.35, "bulk_over_shear_modulus": 1.73, "young_moduli_along_x_y_z_GPa": [227, 176, 153], "linear_compressibilities_along_x_y_z_per_TPa": [2.32, 1.7, 3.3], "longitudinal_sound_speed_km_per_s": 7.42, "transverse_sound_speed_km_per_s": 4.24, "mean_sound_speed_km_per_s": 4.71, "debye_temperature_K": 608, "minimum_lattice_thermal_conductivity_W_per_m_K": 1.7}, "measured": ["Measured: density 4.6 g/cm³ (289 K).", "Measured: density 4.6 g/cm³ (monoclinic, single crystal)."], "ground_state": {"method": "r²SCAN", "program": "dft", "energy_above_hull_meV_per_atom": 6, "magnetic_order": "none"}, "notes_on_the_results": {"notes": ["The remaining notes are on the crystal's structure and ground state.", "The crystal lies 6 meV per atom above another structure of this formula, a measured one (COD 2019609) in space group P2_1/c."]}, "run_times": {"this_property": ["r²SCAN relaxation in a fixed cell for the elastic constants, 9 runs (30 atoms, 60 k-points): from 13 s (4 steps) to 33 s (5 steps) on 16 vCPUs, summing to 3.2 min."]}}